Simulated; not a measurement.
{"formula": "Ni3Al4", "space_group": "Ia-3d", "property": "relaxed structure and formation energy", "method": {"name": "r²SCAN", "program": "dft", "known_error": "On alloys and other crystals with few anions or none in our tests, it missed measured formation enthalpies by 0.05 eV per atom and volumes by 1.5% on average. Its competing phases and elements may have used one too. Put on one zero, their energies agreed within 0.13 meV per atom in nine of ten, but about one magnetic run in fifty ended in another state."}, "notes": ["A learned potential took the relaxation's first steps, and DFT finished it. No distortion of lower symmetry was looked for, except any that an order of spins or orbitals brings, so the crystal may be unstable against one.", "The hull is built from a list of measured and predicted phases of these elements, in the same method. Most of those were relaxed by a learned potential and then loosely by DFT, which in a few left the potential's cell as it was.", "In our tests the cohesive energies of 22 transition metals missed by 0.4 eV per atom on average, and a compound carries its elements' errors in proportion.", "The states at the Fermi level are averaged over about 0.1 eV.", "A label such as Al1 counts that element's sites, in the structure's order.", "The formation energy is relative to ferromagnetic fcc Ni and fcc Al.", "Our list of phases has no other structure of this formula, so none was compared."], "values": {"formation_energy_eV_per_atom": -0.654, "energy_above_hull_meV_per_atom": 0, "cohesive_energy_eV_per_atom": 4.7, "band_gap_eV": 0.0, "states_at_fermi_level_per_eV_per_atom": 0.32, "unenhanced_sommerfeld_coefficient_mJ_per_K2_per_mol_of_atoms": 0.76, "density_g_per_cm3": 5.21, "volume_Å3_per_atom": 12.94, "magnetic_order": "none", "dimensions_of_bonding": 3, "is_polar": false, "nearest_neighbours_Å": {"Ni–Al": 2.42}, "neighbours": {"Ni": "8 Al at 2.42 to 2.51 Å and 4 Ni at 2.76 Å [distorted anticuboctahedron]", "Al1": "6 Ni at 2.45 Å and 6 Al at 2.83 Å", "Al2": "6 Ni (2 at 2.42, 2 at 2.48 and 2 at 2.51 Å) and 5 Al (1 at 2.64 and 4 at 2.83 Å)"}, "lowest_mixture_of_other_formulas": [{"formula": "Ni2Al3", "space_group": "P-3m1", "share_of_atoms": 0.714, "formation_energy_eV_per_atom": -0.64, "structure_is_from": "the Materials Project"}, {"formula": "NiAl", "space_group": "Pm-3m", "share_of_atoms": 0.286, "formation_energy_eV_per_atom": -0.676, "structure_is_from": "the Materials Project"}], "energy_above_that_mixture_meV_per_atom": -4}, "structure": {"cell": {"a": 11.317}, "sites": [["Ni", "48g", 0.125, 0.3688, 0.8812], ["Al", "16a", 0, 0, 0], ["Al", "48f", 0.0083, 0, 0.25]], "relaxed_in": "r²SCAN", "before_relaxation": {"source": "a calculated one from the Materials Project", "space_group": "Ia-3d", "cell": {"a": 11.312}, "sites": [["Ni", "48g", 0.125, 0.3689, 0.8811], ["Al", "16a", 0, 0, 0], ["Al", "48f", 0.0083, 0, 0.25]]}}, "notes_on_the_results": {"notes": ["The relaxed crystal is itself among the listed phases, one from the Materials Project, and the Materials Project or the COD lists a sample in its space group.", "No lower state came from starting with parallel or opposed spins."]}, "run_times": {"relaxation_and_ground_state": ["The learned potential PET-OMat, first guess at the structure, which DFT may not use (56 atoms): 9 s on 4 vCPUs (AMD EPYC).", "r²SCAN single point, 12 runs: from 10 s (56 atoms, 4×4×4 k-mesh, light settings) to 89 s (56 atoms, 4×4×4 k-mesh, spin-polarised, light settings) on 16 vCPUs, summing to 6.7 min.", "r²SCAN relaxation (56 atoms, 4×4×4 k-mesh, 6 steps): 24 s on 16 vCPUs (AMD EPYC).", "r²SCAN single point with band energies (56 atoms, 4×4×4 k-mesh, bands at 32 k-points): 37 s on 16 vCPUs (AMD EPYC).", "Together these used 2.1 vCPU-hours."]}}